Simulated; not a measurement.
{"formula": "BaSr3O4", "space_group": "Pm-3m", "property": "relaxed structure and formation energy", "method": {"name": "r²SCAN", "program": "dft", "known_error": "On oxides and halides in our tests, it missed measured formation enthalpies by 0.07 eV per atom and volumes by 1% on average. Its competing phases and elements may have used any of our builds. Put on one zero, their energies agreed within 0.13 meV per atom in nine of ten, but about one magnetic run in fifty ended in another state."}, "notes": ["A learned potential took the relaxation's first steps, and DFT finished it. No distortion of lower symmetry was looked for, except any that an order of spins or orbitals brings, so the crystal may be unstable against one.", "The hull is built from a list of measured and predicted phases of these elements, in the same method. Most of those were relaxed by a learned potential and then loosely by DFT, which in a few left the potential's cell as it was.", "A label such as O1 counts that element's sites, in the structure's order.", "The formation energy is relative to bcc Ba, fcc Sr (ferromagnetic in r²SCAN, unlike the real metal; the moments lower that metal by about 8 meV per Sr atom) and O₂ molecules.", "The relaxed crystal is itself among the listed phases, one from the Materials Project.", "The gap in r²SCAN is typically 20 to 30% too narrow, by our tests."], "values": {"formation_energy_eV_per_atom": -2.879, "energy_above_hull_meV_per_atom": 43, "cohesive_energy_eV_per_atom": 5.23, "band_gap_eV": 2.93, "gap_is_direct": true, "least_direct_gap_eV": 2.93, "density_g_per_cm3": 5.26, "volume_Å3_per_atom": 18.31, "magnetic_order": "none", "dimensions_of_bonding": 3, "is_polar": false, "nearest_neighbours_Å": {"Ba–O": 2.64, "Sr–O": 2.64}, "neighbours": {"Ba": "6 O at 2.64 Å [BaO₆ octahedron]", "Sr": "6 O at 2.64 Å [SrO₆ octahedron]", "O1": "6 Sr at 2.64 Å", "O2": "2 Ba at 2.64 Å and 4 Sr at 2.64 Å"}, "shortest_distances_of_other_pairs_Å": {"Ba–Sr": 3.73, "Sr–Sr": 3.73}, "lowest_mixture_of_other_formulas": [{"formula": "SrO", "space_group": "Fm-3m", "share_of_atoms": 0.75, "formation_energy_eV_per_atom": -2.976, "structure_is_from": "the Materials Project"}, {"formula": "BaO", "space_group": "Fm-3m", "share_of_atoms": 0.25, "formation_energy_eV_per_atom": -2.759, "structure_is_from": "the Materials Project"}], "energy_above_that_mixture_meV_per_atom": 43}, "structure": {"cell": {"a": 5.272}, "sites": [["Ba", "1a", 0, 0, 0], ["Sr", "3c", 0, 0.5, 0.5], ["O", "1b", 0.5, 0.5, 0.5], ["O", "3d", 0.5, 0, 0]], "relaxed_in": "r²SCAN", "before_relaxation": {"source": "a calculated one from the Materials Project", "space_group": "Pm-3m", "cell": {"a": 5.328}, "sites": [["Ba", "1a", 0, 0, 0], ["Sr", "3c", 0, 0.5, 0.5], ["O", "1b", 0.5, 0.5, 0.5], ["O", "3d", 0.5, 0, 0]]}}, "notes_on_the_results": {"notes": ["Through its 6 O, Ba shares edges with 12 Sr, and corners with 6 Ba (Ba–O–Ba 180°). Through its 6 O, Sr shares edges with 4 Ba and 8 Sr, and corners with 6 Sr (Sr–O–Sr 180°).", "Another structure of this formula, one from Alexandria in space group Cmmm, lies 17 meV per atom below the crystal. That structure has a formation energy of −2.896 eV per atom and 18.2 Å³ per atom, and is listed with 8 atoms in its primitive cell. On its own mesh of k-points, that structure's gap is 3.2 eV in r²SCAN.", "No moments survive from a start with parallel spins.", "The band gap is direct, at Γ."]}, "run_times": {"relaxation_and_ground_state": ["r²SCAN single point, 2 runs (8 atoms): 5 s (256 k-points) and 8 s (54 k-points, spin-polarised) on 4 vCPUs (AMD EPYC).", "r²SCAN relaxation (8 atoms, 54 k-points, 4 steps): 8 s on 4 vCPUs (AMD EPYC).", "r²SCAN single point with band energies, 2 runs (8 atoms, 54 k-points): 4 s (bands at 2 k-points) and 6 s (bands at 36 k-points) on 4 vCPUs (AMD EPYC).", "Together these used 2.1 vCPU-minutes."]}}